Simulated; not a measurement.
{"material": "amorphous Hf₉₁Ta₉ oxide", "family": "amorphous high-κ oxides", "design": {"base": "Hf", "second": "Ta", "second_percent": 9, "third": null, "third_percent": 0, "fourth": null, "fourth_percent": 0, "nitrogen": 0}, "nominal_atomic_percent": {"Hf": 29.89, "O": 67.16, "Ta": 2.96}, "method": "One cell of this glass, which learned potentials quenched from the melt and DFT then relaxed. One cell's values scatter about the glass's. Springs kept the hot anions from pairing. So fast a quench leaves more disorder than a real glass has, and the composition may really crystallise or unmix. VASP then calculated the cells in r²SCAN+rVV10 at one k-point, without spin. A cell counts as relaxed if no force is over 0.15 eV/Å. A learned potential proposes how the ions follow a strain or a field, and directions in which it slides are pinned. That can leave one cell's modulus a fifth too high. The moduli are Voigt's averages, an upper bound. Neighbours are counted within 1.32 times the cation's usual distance to its three nearest anions, and their means are over the cations. The mean bond length averages each kind of bond's median. The formation energy is from the elements' crystals and molecules, whose runs had their own cutoff and k-meshes, with no correction. The electrons' responses are plain r²SCAN's. The spectrum is of independent electrons on a finer mesh, with the empty bands raised by HSE06's shift. Tauc's line is fitted where α is 30,000 to 200,000 per cm, and no gap is given where it ends well below the cells' lowest transitions. The index is at 633 nm, from ε∞ in a finite field, with that spectrum's dispersion.", "check_against_measurements": {"summary": "Against measurements on dense films and bulk glasses of oxides and oxynitrides, this method's mean error, and its root-mean-square error in a change, were: density 1% low and 5% (45 cases); Young's modulus 18% low and 21% (29 cases); index 1% high and 3% (34 cases); dielectric constant κ 3% low and 37% (76 cases); Tauc gap 13% low and 23% (31 cases, and 1 with no value). Over amorphous materials of all sorts, they were 1% high and 2% for 50 bond lengths, and 1% high and 13% for 53 coordination numbers. No formation energy or thermal conductivity was compared.", "properties": {"density": {"bar": "met", "least_change_taken_as_resolved": "12%"}, "Young's modulus": {"bar": "missed, with an error in a change of 21% (23% among films), against a bar of 11% and 64% for predicting no change", "least_change_taken_as_resolved": "26%"}, "refractive index": {"bar": "missed, with an error in a change of 4.1% among films, against a bar of 3.5% and 19% for predicting no change", "least_change_taken_as_resolved": "7%"}, "dielectric constant κ": {"bar": "missed, with an error in a change of 37% (45% among films), against a bar of 15% and 90% for predicting no change", "least_change_taken_as_resolved": "57%"}, "Tauc gap": {"bar": "missed, with an error in a change of 23%, against a bar of 9% and 39% for predicting no change", "least_change_taken_as_resolved": "26%"}, "mean bond length": {"bar": "missed, with an error in a change of 2.7% among films, against a bar of 2% and 22% for predicting no change", "least_change_taken_as_resolved": "4%"}, "mean coordination number": {"bar": "missed, with an error in a change of 13% (15% among films), against a bar of 10% and 69% for predicting no change", "least_change_taken_as_resolved": "17%"}}}, "atoms_in_the_cell": {"Hf": 30, "O": 65, "Ta": 2}, "density_g_per_cm3": 9.347, "youngs_modulus_gpa": 166.063, "mean_coordination": 6.562, "mean_bond_length_angstrom": 2.105, "formation_energy_ev_per_atom": -3.696, "bulk_modulus_gpa": 150.823, "shear_modulus_gpa": 63.07, "failures": [], "structure_from_the_learned_potential": {"cubic_cell_side_angstrom": 10.654, "positions_angstrom": {"Hf": [[0.792, 9.356, 3.774], [5.18, 6.256, 3.431], [8.5, 6.937, 8.636], [7.425, 2.956, 1.081], [0.451, 4.641, 8.161], [5.814, 3.143, 3.541], [0.4, 10.218, 8.406], [5.661, 8.239, 5.945], [8.062, 0.642, 3.65], [1.622, 7.538, 9.276], [7.982, 7.965, 2.674], [2.403, 7.375, 6.128], [2.658, 7.859, 1.573], [5.044, 10.307, 2.773], [4.889, 8.848, 9.072], [10.011, 3.217, 3.059], [8.105, 10.343, 0.277], [6.217, 0.745, 6.549], [0.389, 1.71, 5.726], [5.196, 1.102, 10.406], [8.006, 5.44, 5.724], [10.217, 5.601, 0.661], [2.32, 1.22, 2.205], [3.203, 1.875, 8.239], [3.195, 0.281, 5.304], [10.544, 6.323, 3.987], [10.413, 2.103, 10.403], [2.844, 4.246, 10.54], [9.094, 8.822, 5.99], [2.409, 4.484, 3.442]], "O": [[2.5, 9.069, 4.963], [6.667, 4.016, 10.062], [9.394, 9.508, 3.645], [4.412, 5.486, 10.421], [7.887, 1.665, 7.137], [7.606, 10.052, 5.431], [9.414, 5.691, 7.295], [9.218, 3.21, 9.079], [1.826, 9.836, 2.077], [6.565, 4.957, 4.415], [1.7, 6.279, 0.374], [8.753, 7.135, 4.641], [1.258, 1.315, 9.291], [10.431, 6.456, 9.426], [4.133, 7.927, 7.387], [0.503, 1.903, 1.643], [2.483, 3.766, 8.454], [6.144, 9.893, 10.41], [7.391, 7.284, 6.737], [4.284, 1.535, 6.438], [9.308, 8.678, 8.03], [0.167, 3.232, 6.868], [3.866, 1.238, 3.617], [4.243, 4.213, 4.104], [6.395, 6.893, 1.705], [9.299, 6.47, 2.26], [9.504, 4.612, 4.571], [1.644, 8.77, 7.622], [5.898, 1.725, 1.84], [0.548, 4.88, 2.482], [7.897, 2.91, 3.126], [6.034, 9.639, 7.509], [0.726, 4.037, 10.21], [10.246, 10.524, 6.412], [1.708, 6.161, 7.669], [6.366, 7.213, 9.397], [2.782, 3.306, 1.732], [3.368, 8.148, 10.268], [3.366, 6.106, 2.459], [0.694, 9.058, 10.0], [7.125, 4.367, 7.254], [3.802, 2.52, 10.16], [4.317, 8.517, 2.488], [8.62, 8.584, 0.845], [1.924, 0.884, 6.863], [9.646, 1.611, 4.323], [6.434, 1.512, 4.607], [3.896, 0.341, 1.204], [6.991, 9.915, 2.486], [9.535, 0.376, 9.669], [8.274, 5.907, 10.439], [8.681, 1.079, 1.61], [1.187, 3.03, 4.197], [1.009, 7.602, 2.781], [1.707, 5.812, 4.862], [5.64, 1.959, 8.371], [1.474, 0.609, 4.161], [6.411, 7.751, 4.089], [0.297, 7.95, 5.341], [4.985, 9.96, 4.976], [9.34, 3.71, 1.09], [3.971, 0.063, 9.059], [7.248, 1.611, 10.205], [6.067, 4.388, 1.847], [4.258, 6.919, 5.142]], "Ta": [[7.409, 2.953, 8.43], [6.242, 5.817, 0.109]]}}, "structure_relaxed_by_dft": {"cubic_cell_side_angstrom": 10.628, "positions_angstrom": {"Hf": [[0.79, 9.331, 3.775], [5.165, 6.231, 3.423], [8.476, 6.924, 8.626], [7.408, 2.947, 1.075], [0.432, 4.623, 8.147], [5.795, 3.129, 3.527], [0.396, 10.188, 8.387], [5.647, 8.216, 5.928], [8.046, 0.632, 3.63], [1.612, 7.516, 9.249], [7.962, 7.94, 2.672], [2.401, 7.342, 6.116], [2.652, 7.852, 1.568], [5.042, 10.294, 2.769], [4.874, 8.827, 9.052], [9.988, 3.208, 3.051], [8.078, 10.306, 0.273], [6.202, 0.738, 6.522], [0.376, 1.699, 5.709], [5.181, 1.106, 10.369], [7.987, 5.435, 5.714], [10.193, 5.586, 0.664], [2.316, 1.222, 2.202], [3.177, 1.878, 8.22], [3.182, 0.277, 5.294], [10.518, 6.304, 3.982], [10.374, 2.092, 10.39], [2.823, 4.245, 10.514], [9.066, 8.79, 5.982], [2.405, 4.477, 3.435]], "O": [[2.493, 9.038, 4.95], [6.63, 3.991, 10.037], [9.361, 9.471, 3.628], [4.393, 5.485, 10.387], [7.879, 1.685, 7.072], [7.587, 10.026, 5.411], [9.398, 5.689, 7.269], [9.2, 3.217, 9.058], [1.825, 9.811, 2.075], [6.556, 4.929, 4.408], [1.696, 6.256, 0.373], [8.723, 7.116, 4.629], [1.257, 1.318, 9.279], [10.401, 6.444, 9.406], [4.115, 7.906, 7.371], [0.506, 1.912, 1.65], [2.463, 3.769, 8.44], [6.119, 9.866, 10.386], [7.381, 7.277, 6.724], [4.271, 1.532, 6.426], [9.29, 8.664, 8.024], [0.15, 3.224, 6.845], [3.856, 1.244, 3.613], [4.241, 4.214, 4.097], [6.382, 6.869, 1.71], [9.275, 6.45, 2.26], [9.476, 4.595, 4.561], [1.633, 8.747, 7.597], [5.895, 1.708, 1.83], [0.552, 4.866, 2.474], [7.876, 2.895, 3.117], [6.021, 9.614, 7.493], [0.715, 4.02, 10.2], [10.224, 10.481, 6.381], [1.698, 6.14, 7.652], [6.35, 7.203, 9.369], [2.789, 3.299, 1.728], [3.356, 8.131, 10.24], [3.358, 6.094, 2.454], [0.698, 9.045, 9.99], [7.103, 4.392, 7.266], [3.793, 2.521, 10.126], [4.308, 8.505, 2.487], [8.602, 8.541, 0.82], [1.908, 0.885, 6.848], [9.626, 1.592, 4.296], [6.407, 1.487, 4.572], [3.89, 0.352, 1.201], [6.985, 9.884, 2.451], [9.504, 0.375, 9.635], [8.249, 5.874, 10.416], [8.679, 1.083, 1.589], [1.195, 3.014, 4.191], [1.007, 7.581, 2.775], [1.706, 5.794, 4.854], [5.639, 1.945, 8.341], [1.47, 0.608, 4.154], [6.398, 7.731, 4.085], [0.292, 7.922, 5.332], [4.979, 9.943, 4.976], [9.313, 3.7, 1.091], [3.951, 0.066, 9.025], [7.239, 1.604, 10.167], [6.052, 4.38, 1.839], [4.247, 6.899, 5.128]], "Ta": [[7.393, 2.941, 8.4], [6.225, 5.795, 0.108]]}}, "run_times": ["melt and quench on the learned potential PET-MAD-S 1.6 (with VASP's single points, to correct its pressure), 6 runs (97 to 101 atoms): 7,076 to 10,209 s each on 4 vCPUs (AMD EPYC).", "r²SCAN+rVV10 relaxation in VASP, 6 runs (97 to 101 atoms): 351 to 631 s each on 16 vCPUs (AMD EPYC).", "r²SCAN response to a field in VASP, 4 runs (97 to 101 atoms): 852 to 1,841 s each on 16 vCPUs (AMD EPYC, Intel Xeon).", "r²SCAN+rVV10 force constants in VASP, 4 runs (97 to 101 atoms): 572 to 919 s each on 16 vCPUs (AMD EPYC).", "r²SCAN+rVV10 elastic constants in VASP, 6 runs (97 to 101 atoms): 888 to 3,008 s each on 16 vCPUs (AMD EPYC).", "HSE06 levels in VASP, 4 runs (97 to 101 atoms): 273 to 450 s each on 16 vCPUs (AMD EPYC).", "r²SCAN optical spectrum in VASP, 4 runs (97 to 101 atoms): 475 to 1,013 s each on 16 vCPUs (AMD EPYC)."]}